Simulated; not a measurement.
{"material": "amorphous Si₅₂Sr₁₇Al₁₆Y₁₅ oxynitride with 7% N", "family": "silicate glasses and oxynitrides", "design": {"base": "Si", "second": "Al", "second_percent": 16, "third": "Sr", "third_percent": 17, "fourth": "Y", "fourth_percent": 15, "nitrogen": 7}, "nominal_atomic_percent": {"Al": 6.11, "N": 4.33, "O": 57.48, "Si": 19.86, "Sr": 6.49, "Y": 5.73}, "method": "One cell of this glass, which learned potentials quenched from the melt and DFT then relaxed. One cell's values scatter about the glass's. Springs kept the hot anions from pairing. So fast a quench leaves more disorder than a real glass has, and the composition may really crystallise or unmix. VASP then calculated the cells in r²SCAN+rVV10 at one k-point, without spin. A cell counts as relaxed if no force is over 0.15 eV/Å. A learned potential proposes how the ions follow a strain or a field, and directions in which it slides are pinned. That can leave one cell's modulus a fifth too high. The moduli are Voigt's averages, an upper bound. Neighbours are counted within 1.32 times the cation's usual distance to its three nearest anions, and their means are over the cations. The mean bond length averages each kind of bond's median. The formation energy is from the elements' crystals and molecules, whose runs had their own cutoff and k-meshes, with no correction. The electrons' responses are plain r²SCAN's. The spectrum is of independent electrons on a finer mesh, with the empty bands raised by HSE06's shift. Tauc's line is fitted where α is 30,000 to 200,000 per cm, and no gap is given where it ends well below the cells' lowest transitions. The index is at 633 nm, from ε∞ in a finite field, with that spectrum's dispersion.", "check_against_measurements": {"summary": "Against measurements on dense films and bulk glasses of oxides and oxynitrides, this method's mean error, and its root-mean-square error in a change, were: density 1% low and 5% (45 cases); Young's modulus 18% low and 21% (29 cases); index 1% high and 3% (34 cases); dielectric constant κ 3% low and 37% (76 cases); Tauc gap 13% low and 23% (31 cases, and 1 with no value). Over amorphous materials of all sorts, they were 1% high and 2% for 50 bond lengths, and 1% high and 13% for 53 coordination numbers. No formation energy or thermal conductivity was compared.", "properties": {"density": {"bar": "met", "least_change_taken_as_resolved": "12%"}, "Young's modulus": {"bar": "missed, with an error in a change of 21% (23% among films), against a bar of 11% and 64% for predicting no change", "least_change_taken_as_resolved": "26%"}, "refractive index": {"bar": "missed, with an error in a change of 4.1% among films, against a bar of 3.5% and 19% for predicting no change", "least_change_taken_as_resolved": "7%"}, "dielectric constant κ": {"bar": "missed, with an error in a change of 37% (45% among films), against a bar of 15% and 90% for predicting no change", "least_change_taken_as_resolved": "45%"}, "Tauc gap": {"bar": "missed, with an error in a change of 23%, against a bar of 9% and 39% for predicting no change", "least_change_taken_as_resolved": "26%"}, "mean bond length": {"bar": "missed, with an error in a change of 2.7% among films, against a bar of 2% and 22% for predicting no change", "least_change_taken_as_resolved": "4%"}, "mean coordination number": {"bar": "missed, with an error in a change of 13% (15% among films), against a bar of 10% and 69% for predicting no change", "least_change_taken_as_resolved": "17%"}}}, "atoms_in_the_cell": {"Al": 6, "N": 4, "O": 56, "Si": 19, "Sr": 6, "Y": 6}, "density_g_per_cm3": 3.31, "youngs_modulus_gpa": 86.556, "mean_coordination": 4.919, "mean_bond_length_angstrom": 2.023, "formation_energy_ev_per_atom": -3.101, "bulk_modulus_gpa": 59.486, "shear_modulus_gpa": 34.416, "failures": [], "structure_from_the_learned_potential": {"cubic_cell_side_angstrom": 11.12, "positions_angstrom": {"Al": [[5.577, 2.553, 8.886], [0.502, 6.356, 0.417], [8.055, 10.089, 1.888], [8.028, 9.867, 7.392], [5.527, 5.468, 10.328], [0.031, 2.292, 7.476]], "N": [[4.81, 6.919, 7.321], [4.389, 9.668, 3.303], [0.802, 9.669, 7.035], [10.217, 6.049, 7.033]], "O": [[8.369, 8.143, 0.235], [3.887, 2.141, 9.371], [10.865, 3.609, 5.772], [4.37, 5.883, 4.284], [7.405, 6.586, 7.169], [9.27, 1.566, 10.585], [6.56, 8.927, 8.169], [6.669, 1.928, 10.081], [2.199, 7.052, 8.165], [1.634, 2.712, 8.15], [2.728, 10.632, 5.162], [7.25, 5.233, 3.438], [5.846, 1.967, 7.287], [10.668, 7.491, 1.441], [1.867, 7.403, 0.125], [7.411, 1.719, 5.128], [9.772, 1.84, 3.995], [4.974, 0.678, 5.157], [3.426, 1.178, 3.165], [8.276, 4.361, 6.047], [7.878, 10.846, 9.034], [1.774, 0.886, 10.198], [3.899, 8.391, 9.628], [8.919, 7.503, 5.228], [2.581, 4.611, 5.806], [3.522, 9.149, 7.057], [1.843, 5.466, 3.35], [10.722, 8.998, 10.247], [7.251, 9.49, 5.754], [0.897, 3.077, 3.383], [2.776, 0.452, 7.631], [4.627, 10.374, 0.504], [7.8, 2.853, 2.699], [9.811, 10.077, 1.217], [9.82, 4.464, 3.578], [10.809, 0.745, 8.377], [7.456, 10.962, 0.367], [5.337, 3.327, 5.087], [6.442, 8.995, 1.607], [9.323, 10.753, 6.576], [9.154, 8.401, 7.757], [8.413, 8.758, 3.157], [10.85, 6.068, 10.021], [9.954, 3.469, 8.027], [5.551, 4.282, 9.056], [0.395, 1.155, 6.117], [2.943, 3.562, 1.754], [6.436, 7.49, 4.345], [0.612, 4.765, 1.191], [2.334, 7.276, 5.021], [8.697, 5.106, 1.336], [6.011, 5.348, 0.855], [3.82, 5.915, 10.396], [7.819, 0.241, 3.019], [6.374, 6.915, 9.672], [4.261, 7.878, 1.11]], "Si": [[3.412, 7.394, 10.911], [8.18, 1.581, 3.725], [7.848, 0.847, 10.26], [4.827, 9.336, 1.721], [5.911, 1.919, 5.691], [9.712, 4.465, 6.735], [7.712, 8.489, 4.601], [2.789, 5.746, 4.706], [2.49, 1.484, 8.859], [3.943, 11.089, 4.068], [10.61, 3.186, 4.203], [8.421, 4.371, 2.722], [8.949, 7.103, 6.818], [10.846, 10.978, 6.93], [3.579, 7.849, 8.071], [1.608, 4.191, 2.322], [6.256, 7.331, 8.089], [9.907, 8.6, 0.498], [2.341, 10.257, 6.727]], "Sr": [[5.121, 3.987, 2.638], [9.508, 4.102, 10.407], [3.518, 1.342, 0.742], [3.095, 4.783, 8.218], [2.517, 2.255, 5.287], [11.107, 7.273, 3.975]], "Y": [[6.46, 9.329, 10.361], [4.402, 8.137, 5.03], [7.236, 6.862, 1.807], [6.395, 5.306, 5.487], [0.129, 7.62, 8.521], [10.85, 0.072, 10.426]]}}, "structure_relaxed_by_dft": {"cubic_cell_side_angstrom": 11.074, "positions_angstrom": {"Al": [[5.548, 2.515, 8.834], [0.58, 6.358, 0.459], [8.057, 10.062, 1.905], [7.957, 9.831, 7.356], [5.511, 5.378, 10.25], [11.062, 2.272, 7.418]], "N": [[4.773, 6.892, 7.283], [4.297, 9.61, 3.257], [0.761, 9.602, 6.918], [10.133, 6.006, 7.073]], "O": [[8.326, 8.093, 0.244], [3.854, 2.131, 9.306], [10.785, 3.571, 5.796], [4.359, 5.855, 4.261], [7.34, 6.563, 7.123], [9.242, 1.599, 10.535], [6.506, 8.896, 8.157], [6.608, 1.91, 10.062], [2.166, 7.038, 8.125], [1.598, 2.695, 8.085], [2.69, 10.65, 5.106], [7.148, 5.162, 3.451], [5.864, 1.816, 7.295], [10.658, 7.474, 1.444], [1.976, 7.394, 0.308], [7.383, 1.766, 5.099], [9.747, 1.813, 3.956], [5.012, 0.576, 5.141], [3.515, 1.245, 3.152], [8.195, 4.321, 6.076], [7.865, 10.81, 8.993], [1.743, 0.903, 10.165], [3.879, 8.357, 9.58], [8.887, 7.451, 5.206], [2.526, 4.64, 5.763], [3.488, 9.12, 6.996], [1.824, 5.499, 3.299], [10.686, 8.954, 10.203], [7.154, 9.394, 5.73], [0.901, 3.089, 3.4], [2.732, 0.429, 7.599], [4.642, 10.329, 0.483], [7.786, 2.836, 2.649], [9.795, 10.038, 1.218], [9.747, 4.44, 3.602], [10.74, 0.703, 8.306], [7.476, 10.922, 0.369], [5.225, 3.25, 5.166], [6.485, 9.033, 1.692], [9.235, 10.698, 6.478], [9.081, 8.378, 7.724], [8.506, 8.772, 3.178], [10.941, 6.066, 9.992], [9.876, 3.427, 8.043], [5.513, 4.248, 8.924], [0.376, 1.142, 6.053], [2.919, 3.553, 1.736], [6.432, 7.476, 4.19], [0.585, 4.72, 1.166], [2.358, 7.317, 4.972], [8.64, 5.158, 1.364], [5.957, 5.194, 0.829], [3.813, 5.866, 10.322], [7.734, 0.244, 3.027], [6.348, 6.85, 9.641], [4.479, 7.801, 1.041]], "Si": [[3.476, 7.348, 10.876], [8.149, 1.585, 3.7], [7.823, 0.866, 10.216], [4.864, 9.314, 1.716], [5.887, 1.845, 5.7], [9.63, 4.433, 6.762], [7.704, 8.449, 4.556], [2.761, 5.771, 4.658], [2.45, 1.478, 8.809], [3.94, 11.051, 4.034], [10.557, 3.173, 4.212], [8.366, 4.374, 2.726], [8.889, 7.064, 6.798], [10.761, 10.915, 6.844], [3.547, 7.83, 8.021], [1.59, 4.192, 2.315], [6.21, 7.297, 8.068], [9.866, 8.554, 0.501], [2.299, 10.214, 6.654]], "Sr": [[5.094, 3.855, 2.66], [9.599, 4.122, 10.436], [3.529, 1.349, 0.715], [3.023, 4.769, 8.177], [2.521, 2.278, 5.286], [0.017, 7.563, 3.94]], "Y": [[6.478, 9.285, 10.341], [4.452, 8.12, 5.007], [7.072, 6.801, 1.791], [6.309, 5.229, 5.511], [0.109, 7.603, 8.467], [10.789, 0.079, 10.383]]}}, "run_times": ["melt and quench on the learned potential PET-MAD-S 1.6 (with VASP's single points, to correct its pressure), 6 runs (97 to 102 atoms): 6,257 to 7,250 s each on 4 vCPUs (AMD EPYC).", "r²SCAN+rVV10 relaxation in VASP, 6 runs (97 to 102 atoms): 404 to 1,417 s each on 16 vCPUs (AMD EPYC, Intel Xeon).", "r²SCAN response to a field in VASP, 4 runs (100 to 102 atoms): 1,062 to 1,861 s each on 16 vCPUs (AMD EPYC, Intel Xeon).", "r²SCAN+rVV10 force constants in VASP, 4 runs (100 to 102 atoms): 650 to 785 s each on 16 vCPUs (AMD EPYC).", "r²SCAN+rVV10 elastic constants in VASP, 6 runs (97 to 102 atoms): 759 to 1,596 s each on 16 vCPUs (AMD EPYC, Intel Xeon).", "HSE06 levels in VASP, 4 runs (100 to 102 atoms): 195 to 264 s each on 16 vCPUs (AMD EPYC, Intel Xeon).", "r²SCAN optical spectrum in VASP, 4 runs (100 to 102 atoms): 510 to 1,736 s each on 16 vCPUs (AMD EPYC, Intel Xeon)."]}